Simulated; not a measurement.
{"formula": "BaSrLaBiO6", "space_group": "P-1", "property": "spin–orbit splittings at the band edges", "method": {"name": "r²SCAN with spin–orbit coupling", "program": "dft", "known_error": "In our tests on 11 semiconductors with no atom heavier than tellurium, r²SCAN's split-off energies were typically 5% under the measured ones (in Carrier and Wei, arXiv:cond-mat/0403409), while its gaps are usually too narrow, and its spin splittings have had only one test against measurement (Sakano et al., arXiv:1205.3005)."}, "notes": ["The bands, and so the gap, were made self-consistent with spin–orbit coupling, with no atom moved.", "The crystal has an inversion, which with time reversal keeps every level twofold, so no band's spins are split.", "Coordinates of k are in the reciprocal axes of the conventional cell.", "The remaining notes are on the crystal's structure and ground state.", "The gap in r²SCAN is typically 20 to 30% too narrow, by our tests."], "caution": "The crystal's structure or ground state is in some doubt; see the notes after the results.", "structure": {"cell": {"a": 6.12, "b": 6.2, "c": 8.705, "alpha": 90.3, "beta": 90.54, "gamma": 89.92}, "sites": [["Ba", "2i", 0.0079, 0.5333, 0.75], ["Sr", "2i", 0.4875, 0.0401, 0.7519], ["La", "1a", 0, 0, 0], ["La", "1h", 0.5, 0.5, 0.5], ["Bi", "1b", 0, 0, 0.5], ["Bi", "1e", 0.5, 0.5, 0], ["O", "2i", 0.1003, 0.0134, 0.2669], ["O", "2i", 0.1987, 0.2705, 0.547], ["O", "2i", 0.2244, 0.303, 0.9627], ["O", "2i", 0.2728, 0.8033, 0.5547], ["O", "2i", 0.3138, 0.7807, 0.947], ["O", "2i", 0.4237, 0.5462, 0.234]], "relaxed_in": "r²SCAN", "starting_structure": "a calculated one from the Materials Project"}, "values": {"r²SCAN_gap_without_the_coupling_eV": 2.59, "r²SCAN_gap_with_the_coupling_eV": 2.58, "valence_top_at": "zone-boundary point k = (0, 0.5, −0.5)", "conduction_bottom_at": "Γ", "valence_spin_splitting_meV": 0, "valence_spin_splitting_coefficient_α_eV_Å": 0, "conduction_spin_splitting_meV": 0, "conduction_spin_splitting_coefficient_α_eV_Å": 0}, "ground_state": {"method": "r²SCAN", "program": "dft", "energy_above_hull_meV_per_atom": 11, "magnetic_order": "none"}, "notes_on_the_results": {"notes": ["Without the coupling, neither edge is a threefold level that lies clear of the other bands, so no split-off energy is given.", "The remaining notes are on the crystal's structure and ground state.", "Learned potentials relaxed some other structures of this formula and put them higher, and DFT didn't calculate them, so one may still be lower."]}, "run_times": {"this_property": ["r²SCAN+SOC single point with band energies (20 atoms, 36 k-points, with a search for the band edges over many further k-points): 62 s on 16 vCPUs (AMD EPYC)."]}}